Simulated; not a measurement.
{"formula": "TiV3Mn4", "space_group": "Pmmm", "property": "magnetic moments under pressure", "method": {"name": "r²SCAN, from cells of slightly less and more volume with the shape and atoms relaxed, at 0 K", "program": "dft", "known_error": "In our tests of r²SCAN on three strongly magnetic metals, the net moment's fall with pressure was within 12% of the measured one in two of them, but three times too small in YFe₂, and in 29 crystals whose d ln m/d ln V was 1 or more, another meta-GGA found no magnetic order in half, and typically differed by a factor of two in the rest."}, "notes": ["r²SCAN can give V, Cr or Mn moments that are too large, or that the real metal lacks, and may then make it far too soft. In one test, on ten metals in which a third or more of the atoms were of those elements and had at least 1 μB, three bulk moduli were 24 to 43% below the measured ones, and the rest within 18%.", "The remaining notes are on the crystal's structure and ground state.", "r²SCAN can give a metal moments that are too large, or that the real one lacks, and can choose the wrong order.", "r²SCAN's large moments on V made several metals' volumes over 5% too large in our tests."], "values": {"log_moment_slope_with_log_volume": 2.84, "hydrostatic_bulk_modulus_GPa": 66.7}, "structure": {"cell": {"a": 2.984, "b": 4.193, "c": 8.453}, "sites": [["Ti", "1a", 0, 0, 0], ["V", "1c", 0, 0, 0.5], ["V", "2r", 0, 0.5, 0.2484], ["Mn", "1f", 0.5, 0.5, 0], ["Mn", "1h", 0.5, 0.5, 0.5], ["Mn", "2s", 0.5, 0, 0.2571]], "relaxed_in": "r²SCAN", "starting_structure": "a calculated one from the Alexandria database"}, "ground_state": {"method": "r²SCAN", "program": "dft", "energy_above_hull_meV_per_atom": 8, "magnetic_order": "ferrimagnetic"}, "notes_on_the_results": {"notes": ["With 2% less and more volume (steps of 0.02 in ln V), and the shape and atoms relaxed, in the same magnetic order, the pressure changes by +1.45 and −1.21 GPa, which is a bulk modulus of 66.7 GPa. Each 1% of volume changes a by 0.39%, b by 0.28% and c by 0.33%.", "The integral of the spin density's size, which is 2.26 μB per atom, changes by −5.86% when squeezed and by +5.49% when stretched, so d ln m/d ln V is 2.84. The net moment changes by −0.169 and +0.206 μB per formula unit."]}, "run_times": {"this_property": ["r²SCAN relaxation in a fixed cell, 8 runs (8 atoms, 840 k-points, spin-polarised): from 16 s (1 step) to 34 s (3 steps) on 16 vCPUs (AMD EPYC), summing to 3.1 min."]}}